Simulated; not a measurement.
{"formula": "LaCuNb2O7Br", "space_group": "P4/mmm", "property": "Bader charges", "method": {"name": "r²SCAN+U (U = 3 eV on Cu), with Bader's analysis of the density", "program": "our DFT code", "known_error": "In our tests on over 100 crystals, our DFT code's and VASP's mean charges of an element differed by 0.01 e in the median, and by about 0.3 e at most, in perchlorates, where our DFT code's match a calculation with all the electrons."}, "notes": ["Sites are numbered by element in the order of the structure's list, and are given only where an element's atoms differ by 0.05 e or more.", "A Bader charge is not an oxidation state: in a salt it's usually smaller, and in an alloy it also counts how the atoms share the space.", "Our own script averages the atoms' charges, and gives any maximum of the density on a bond between two like atoms of a non-metal or metalloid to those atoms.", "The remaining notes are on the crystal's structure and ground state.", "A real form can lie above another if it is made at high pressure or temperature. DFT can also misrank two forms, as r²SCAN puts rutile above anatase, and hcp Co above bcc.", "In our tests on ten oxides and oxychlorides of divalent Cu, the gap in r²SCAN with a U missed measured ones by 0.4 eV on average, and was from 1.0 too narrow to 0.4 too wide.", "r²SCAN+U can choose the wrong magnetic order, or give one to a crystal that really has none."], "caution": "The crystal's structure or ground state is in some doubt; see the notes after the results.", "structure": {"cell": {"a": 3.893, "c": 11.735}, "sites": [["La", "1a", 0, 0, 0], ["Cu", "1d", 0.5, 0.5, 0.5], ["Nb", "2h", 0.5, 0.5, 0.1913], ["O", "1c", 0.5, 0.5, 0], ["O", "2h", 0.5, 0.5, 0.3427], ["O", "4i", 0, 0.5, 0.155], ["Br", "1b", 0, 0, 0.5]], "relaxed_in": "r²SCAN+U (U = 3 eV on Cu)", "starting_structure": "a calculated one from the Materials Project"}, "values": {"mean_charges_e": {"La": 2.2, "Cu": 1.15, "Nb": 2.87, "O": -1.22, "Br": -0.53}, "charges_of_unlike_sites_e": {"O1": -1.37, "O2": -1.05, "O3": -1.27}, "mean_basin_volumes_Å3": {"La": 17.1, "Cu": 10.9, "Nb": 9.3, "O": 14.1, "Br": 32.8}}, "ground_state": {"method": "r²SCAN+U", "program": "our DFT code", "energy_above_hull_meV_per_atom": 38, "magnetic_order": "antiferromagnetic"}, "notes_on_the_results": {"notes": ["The remaining notes are on the crystal's structure and ground state.", "Another structure of this formula, one from the Materials Project in space group Pbam, lies 9 meV per atom below the crystal."]}, "run_times": {"this_property": ["Our DFT code, r²SCAN+U single point with Bader charges (24 atoms, 400 k-points, spin-polarised): 92 s on 16 vCPUs (AMD EPYC)."]}}